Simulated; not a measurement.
{"formula": "Rb2KWS4", "space_group": "I-4", "property": "magnetic ground state among collinear orders", "method": {"name": "r²SCAN+rVV10", "program": "dft", "known_error": "On insulators without a U in our tests, it told rightly whether a magnet has a net moment or is an antiferromagnet in 124 of 135, missed measured ordered moments by 0.4 μB on average, and gave an order to 9 of 22 that really have none. Its competing phases and elements may have used any of our builds. Put on one zero, their energies agreed within 0.13 meV per atom in nine of ten, but about one magnetic run in fifty ended in another state."}, "notes": ["The moments are spins alone, and a site's is that within a sphere whose radius is about 0.4 of its atom's shortest bond.", "The values with spin–orbit coupling rest on a further run, with no atom moved and the spins started along c. All the others leave it out.", "The magnetic orders were compared without spin–orbit coupling, which is strong on W, and can change which is lowest."], "caution": "Some of these results are doubtful; see the notes after them.", "structure": {"cell": {"a": 8.008, "c": 8.172}, "sites": [["Rb", "2a", 0, 0, 0], ["Rb", "2c", 0, 0.5, 0.25], ["K", "2b", 0, 0, 0.5], ["W", "2d", 0, 0.5, 0.75], ["S", "8g", 0.1604, 0.3247, 0.6048]], "relaxed_in": "r²SCAN+rVV10", "starting_structure": "a calculated one from the Alexandria database"}, "values": {"magnetic_order": "antiferromagnetic", "kind_of_order_is_decided_in_this_method": true, "net_moment_μB_per_formula_unit": 0.0, "site_moments_μB": {"W": [0.43, -0.43]}, "with_spin_orbit": {"sizes_of_spin_moments_μB": {"W": 0.42}}, "without_it_on_the_same_k_points": {"sizes_of_spin_moments_μB": {"W": 0.43}}, "list_of_orders": [{"order": "the ground state's order (spins opposed in all of the W–W pairs at 6.98 Å)", "energy_meV_per_magnetic_atom": -7.5}, {"order": "spins opposed in half of the W–W pairs at 6.98 Å", "energy_meV_per_magnetic_atom": -2.7}, {"order": "parallel spins", "energy_meV_per_magnetic_atom": 0}, {"order": "no moments", "energy_meV_per_magnetic_atom": 169}]}, "ground_state": {"method": "r²SCAN+rVV10", "program": "dft", "energy_above_hull_meV_per_atom": 94}, "notes_on_the_results": {"notes": ["By their coarse meshes of k-points, the list's energies can be several meV off.", "Spins are opposed in all of the W–W pairs at 6.98 Å and in none at 8.01 Å. The spins form alternating (001) layers, 4.1 Å apart. With its spins parallel, the net moment is 1.00 μB per formula unit, which counts the spin outside the spheres too.", "This is the lowest state found from four collinear starts. The list's distances and energies, per W, are from rougher runs with fewer k-points, on the structure relaxed from parallel spins. With the full k-points, and relaxed only where that promised a gain, this state lies 8.0 meV per W below parallel spins. Relaxing this order promised next to no gain, so its structure is the one to which the parallel start relaxed.", "Calculated moments can open a gap as narrow as this crystal's in one that is really a metal, as r²SCAN's do in TaSe₂, though a real gap may also be wider."]}}